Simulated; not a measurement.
{"formula": "Sr2AuN", "space_group": "R-3m", "property": "elastic stiffness", "method": {"name": "r²SCAN, from the stresses under strains of about 1% with the atoms relaxed, at 0 K", "program": "dft", "known_error": "In our tests of r²SCAN on semiconductors and insulators without moments, the bulk modulus was typically 6% from the measured one (167 crystals), and the shear modulus 4%, mostly too high (57)."}, "notes": ["The constants are the independent ones, in Voigt's notation, with x along a and y in the plane of a and b.", "The first three moduli are a polycrystal's, as Hill's means of Reuss's and Voigt's bounds, and they give the sound speeds and the Debye temperature. The hydrostatic bulk modulus is a single crystal's, in the limit of zero pressure. The minimum conductivity is Cahill's estimate of what vibrations alone would carry in the same solid fully disordered, at high temperature, and isn't the crystal's.", "An elastically stable crystal can still have unstable vibrations.", "The values leave out spin–orbit coupling.", "The remaining notes are on the crystal's structure and ground state.", "With spin–orbit coupling a gap in r²SCAN is usually too narrow, so it needn't be nearer the real one than the gap without."], "caution": "The crystal's structure or ground state is in some doubt; see the notes after the results.", "values": {"bulk_modulus_GPa": 48.1, "shear_modulus_GPa": 26.1, "young_modulus_GPa": 66.4, "poisson_ratio": 0.27, "elastically_stable": true, "elastic_constants_GPa": {"C11": 81.5, "C12": 28.9, "C13": 31.2, "C33": 87.5, "C44": 28.7, "C14": 9.1}, "density_g_per_cm3": 6.62, "hydrostatic_bulk_modulus_GPa": 48.1, "bulk_modulus_bounds_GPa": [48.1, 48.1], "shear_modulus_bounds_GPa": [24.9, 27.4], "universal_anisotropy_index": 0.49, "bulk_over_shear_modulus": 1.84, "young_moduli_along_x_y_z_GPa": [61.2, 61.2, 69.9], "linear_compressibilities_along_x_y_z_per_TPa": [7.3, 7.3, 6.22], "longitudinal_sound_speed_km_per_s": 3.54, "transverse_sound_speed_km_per_s": 1.99, "mean_sound_speed_km_per_s": 2.21, "debye_temperature_K": 228, "minimum_lattice_thermal_conductivity_W_per_m_K": 0.5}, "structure": {"cell": {"a": 3.877, "c": 22.318}, "sites": [["Sr", "6c", 0, 0, 0.2273], ["Au", "3a", 0, 0, 0], ["N", "3b", 0, 0, 0.5]], "relaxed_in": "r²SCAN", "starting_structure": "a calculated one from the Alexandria database"}, "ground_state": {"method": "r²SCAN", "program": "dft", "energy_above_hull_meV_per_atom": 8, "magnetic_order": "none"}, "notes_on_the_results": {"notes": ["The remaining notes are on the crystal's structure and ground state.", "Another structure of this formula, a measured one (COD 1510242) in space group Cmcm, lies 5 meV per atom below the crystal.", "At its size, the gap in r²SCAN is typically 20 to 40% too narrow, by our tests, and can be under half the real one."]}, "run_times": {"this_property": ["r²SCAN relaxation in a fixed cell for the elastic constants, 4 runs (4 atoms, 578 k-points, 3 steps): 8 to 12 s each on 16 vCPUs (AMD EPYC), summing to 41 s."]}}